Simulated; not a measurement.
{"formula": "CrTiF6", "space_group": "C2/m", "property": "lattice thermal conductivity", "of": {"temperature_K": 300}, "method": {"name": "harmonic phonons by finite displacements in r²SCAN+U", "program": "Our DFT code for the forces and phonopy 4.13 for the interpolation, with our own scripts for the force constants and sums", "known_error": "In our tests of r²SCAN, 11 of 136 crystals with a measured structure had an imaginary mode, and in 7 crystals whose lowest mode was at 20i to 73i cm⁻¹, VASP's lay within 9 cm⁻¹ of it."}, "notes": ["Wavevectors q are in the reciprocal axes of the conventional cell.", "The remaining notes are on the crystal's structure and ground state.", "In our tests on five chlorides and bromides, the gap in r²SCAN with a U was up to 1.5 eV too narrow. We have tested no fluoride, whose gap may be several eV too narrow.", "r²SCAN+U can choose the wrong magnetic order, or give one to a crystal that really has none."], "caution": "The crystal's structure or ground state is in some doubt; see the notes after the results.", "values": {"conductivity_W_per_m_K": null}, "structure": {"cell": {"a": 9.042, "b": 5.544, "c": 5.129, "beta": 125}, "sites": [["Cr", "2a", 0, 0, 0], ["Ti", "2d", 0, 0.5, 0.5], ["F", "4i", 0.2446, 0, 0.3665], ["F", "8j", 0.0582, 0.2441, 0.8089]], "relaxed_in": "r²SCAN+U (U = 1 eV on Cr and 1.4 eV on Ti)", "starting_structure": "a calculated one from the Alexandria database"}, "ground_state": {"method": "r²SCAN+U", "program": "our DFT code", "energy_above_hull_meV_per_atom": 3, "magnetic_order": "ferromagnetic", "kind_of_order_is_decided_in_this_method": false}, "notes_on_the_results": {"notes": ["No conductivity was calculated, since the Boltzmann equation needs every phonon to be real.", "There are imaginary modes at 2 of the 6 wavevectors that were calculated. The lowest calculated mode is 40i cm⁻¹ at the zone-boundary point q = (1, 0, 0). It has 100% of its kinetic energy on F. F moves furthest. So the crystal would distort at 0 K, unless zero-point motion prevents it. Heat can make such a structure stable, which harmonic phonons can't show.", "The remaining notes are on the crystal's structure and ground state.", "Started from a learned potential's guess instead, DFT relaxes the crystal into another form, with space group P-1 and 12.51 Å³ per atom, which is 5 meV per atom lower, and which the energy above the hull doesn't count."]}, "run_times": {"this_property": ["Our DFT code, r²SCAN+U single point (8 atoms, 6×6×6 k-mesh, spin-polarised): 23 s on 4 vCPUs (Intel Xeon).", "Our DFT code, r²SCAN+U single point, 68 runs (spin-polarised): from 8 s (8 atoms, 6×6×6 k-mesh) to 93 s (16 atoms, 108 k-points) on 16 vCPUs, summing to 38 min.", "Our DFT code, PBEsol+U single point, 5 runs (8 atoms, spin-polarised): from 6 s (48 k-points, light settings) to 22 s (7×7×7 k-mesh) on 4 vCPUs (Intel Xeon), summing to 53 s.", "Our DFT code, PBEsol+U search for the lowest filling of the orbitals, 2 runs (8 atoms, 3×3×3 k-mesh, spin-polarised, light settings): 3 to 22 s each on 4 vCPUs (Intel Xeon).", "Our DFT code, PBEsol+U relaxation (8 atoms, 105 k-points, spin-polarised, 6 steps): 26 s on 4 vCPUs (Intel Xeon).", "Our DFT code, PBEsol+U single point with band energies (8 atoms, 7×7×7 k-mesh, bands at 151 k-points, spin-polarised): 11 s on 16 vCPUs (Intel Xeon).", "Our DFT code, PBEsol+U single point with band energies (8 atoms, 7×7×7 k-mesh, bands at 17 k-points, spin-polarised): 24 s on 4 vCPUs (Intel Xeon).", "Our DFT code, PBEsol+U DFPT permittivity and Born charges with their ground state (8 atoms, 144 k-points, further k-points of its own for the field's response, spin-polarised): 56 s on 16 vCPUs (Intel Xeon).", "phonopy, phonon spectrum and thermal properties from given force constants (8 atoms): 2 s on 4 vCPUs (AMD EPYC).", "phonopy, phonon density of states from given force constants (8 atoms): 2 s on 4 vCPUs (AMD EPYC).", "Together these used 11 vCPU-hours."]}}